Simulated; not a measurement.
{"formula": "CuInF6", "space_group": "C2/m", "property": "electric field gradients and quadrupole couplings", "method": {"name": "r²SCAN+rVV10", "program": "dft", "known_error": "In our tests on 74 crystals, none a known magnet or with a U, 83 quadrupole couplings lay typically 10% from the measured ones, but small ones can be far off, and in four salts with nearly degenerate d orbitals Fe's Mössbauer splittings were mostly 1.6 to 3 times too large."}, "notes": ["The gradients are for atoms at rest. Vzz is the tensor's principal value of largest size. A coupling is the size of eQVzz/h, for the isotope's tabulated quadrupole moment Q (Stone, IAEA, INDC(NDS)-0833, 2021). A site's number counts its element's sites in the structure's order.", "Spin–orbit coupling is left out, which can move the gradients at and beside In. In our tests it moved some heavy elements' by next to nothing, and Bi's in Bi₂Se₃ by over half.", "The gradients are those of the magnetic state, whose order, uneven filling of the orbitals or slight distortion can give a site a gradient or an asymmetry that the structure's symmetry forbids. Where it makes a site's atoms differ, the largest is given. An NQR line leaves out the hyperfine field of that order, which would split it.", "The remaining notes are on the crystal's structure and ground state.", "Without a U, the gap in r²SCAN+rVV10 of a compound with moments on an open d shell can be several times too narrow.", "r²SCAN+rVV10 can choose the wrong magnetic order, or give one to a crystal that really has none."], "caution": "Some of these results are doubtful; see the notes after them.", "structure": {"cell": {"a": 5.035, "b": 8.075, "c": 4.945, "beta": 103.21}, "sites": [["Cu", "2a", 0, 0, 0], ["In", "2d", 0, 0.5, 0.5], ["F", "4i", 0.2596, 0, 0.7849], ["F", "8j", 0.2139, 0.1557, 0.2448]], "relaxed_in": "r²SCAN+rVV10", "starting_structure": "a calculated one from the Alexandria database"}, "values": {"sites": {"Cu": {"Vzz_1e21_V_per_m2": -0.85, "asymmetry": 0.39, "Vzz_axis": "along b", "isotope": "63Cu", "quadrupole_coupling_size_MHz": 4.5, "highest_NQR_line_MHz": 2.31}, "In": {"Vzz_1e21_V_per_m2": 8.97, "asymmetry": 0.84, "isotope": "115In", "quadrupole_coupling_size_MHz": 167, "highest_NQR_line_MHz": 26.3}, "F1": {"Vzz_1e21_V_per_m2": 19.1, "asymmetry": 0.04}, "F2": {"Vzz_1e21_V_per_m2": -11.3, "asymmetry": 1.0}}}, "ground_state": {"method": "r²SCAN+rVV10", "program": "dft", "energy_above_hull_meV_per_atom": 68, "magnetic_order": "antiferromagnetic"}, "notes_on_the_results": {"notes": ["By Löwdin's projections, Cu's d orbitals hold 8.76 electrons, and dxy + dx²−y² − (dxz + dyz)/2 − dz² is −0.06, with z along the axis of Vzz. These counts move charge from anions to cations, so they compare only between sites with like neighbours, and to about 0.03 electron. A positive imbalance makes Vzz more positive, but uneven p orbitals, which aren't counted, often outweigh it.", "Where the asymmetry is near 1, Vzz's sign and axis say little.", "The remaining notes are on the crystal's structure and ground state.", "Another structure of this formula, one from Alexandria in space group R-3, lies 56 meV per atom below the crystal."]}, "run_times": {"this_property": ["r²SCAN+rVV10 single point with electric field gradients (16 atoms, 189 k-points, spin-polarised): 19 s on 16 vCPUs (AMD EPYC).", "r²SCAN+rVV10 single point (16 atoms, 189 k-points, spin-polarised): 17 s on 16 vCPUs (AMD EPYC).", "Together these used 9.6 vCPU-minutes."]}}